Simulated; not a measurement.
{"formula": "CrMoSe2S2", "space_group": "P-6m2", "property": "magnetocrystalline anisotropy and orbital moments", "method": {"name": "r²SCAN with spin–orbit coupling, in the projected form, by second variation, without the spins' canting", "program": "dft", "known_error": "Our tests hardly cover such a crystal, and so don't give its error. r²SCAN has no unique form for spins that can tilt. On 60 random magnets with small cells, in the DFT code but with older PAW data and coarser k-meshes, the spin–orbit part in its multicollinear form, which we trust less, differed from the projected form's by a median of 21%, and had the other sign for 6."}, "notes": ["These values belong to the calculated collinear order, which may well not be the real one, and another order would have others.", "None of the insulators with first-row d³ or high-spin d⁵ ions that we set against measurement had a measured anisotropy over 0.3 meV per magnetic atom. Where the calculated one was larger, PBE and r²SCAN have differed by as much as a factor of two or three.", "The anisotropy is for 0 K, and includes the dipolar energy. We haven't tested the orbital moments against measurements.", "The remaining notes are on the crystal's structure and ground state.", "r²SCAN+rVV10 can choose the wrong magnetic order, or give one to a crystal that really has none."], "caution": "Some of these results are doubtful; see the notes after them.", "structure": {"cell": {"a": 3.221, "c": 12.692}, "sites": [["Cr", "1a", 0, 0, 0], ["Mo", "1d", "1/3", "2/3", 0.5], ["Se", "2h", "1/3", "2/3", 0.1254], ["S", "2g", 0, 0, 0.3786]], "relaxed_in": "r²SCAN+rVV10", "starting_structure": "a calculated one, made by putting other elements into a structure from the Materials Project or the Crystallography Open Database and relaxing it with the learned potential PET-OMat"}, "values": {"anisotropy_constant_MJ_per_m3": -0.74, "anisotropy_energy_meV_per_magnetic_atom": -0.52, "easy_plane_at_right_angles_to": "c", "direction_is_clear_of_the_known_error": null, "orbital_moments_μB": {"spins along c": {"Cr": 0.003, "Se": 0.004}, "spins along [210]": {"Cr": 0.014, "Se": 0.005}}}, "ground_state": {"method": "r²SCAN+rVV10", "program": "dft", "energy_above_hull_meV_per_atom": 89, "magnetic_order": "antiferromagnetic"}, "notes_on_the_results": {"notes": ["In the calculated order, spins are opposed in 2/3 of the Cr–Cr pairs at 3.22 Å. The real crystal's pattern can be another.", "These values may be far off, even in sign, since it is an insulator whose Cr has 2 of one spin's d orbitals, and none of the other's, over 80% full.", "Spin–orbit coupling is added to the collinear state by second variation. In r²SCAN the spin moments within atomic spheres are Cr ±2.08, Se ±0.06 μB. Without spin–orbit coupling, and on a rough k-mesh, the gap is about 0.3 eV.", "The spins come out lying in the plane at right angles to c. Along c they cost 0.52 meV per magnetic atom more, so K = −0.74 MJ/m³, to within about 0.02 from the k-points and their smearing.", "In meV per magnetic atom, the energy along [210] less that along c is made of −0.52 from spin–orbit coupling in second variation and +0.00 from the dipolar fields between the atoms (without a sample's shape). Half the change in each element's spin–orbit energy is Cr −0.24, Mo +0.00, Se −0.27, S +0.00. That splits what two elements cause together equally between them, and would add up to the first part if second order were exact.", "Orbital moments are means over a site's atoms, projected on orthogonalised (Löwdin) atomic orbitals, in second variation, and positive where parallel to the atom's spin.", "The dipolar part is summed over the spin density of the run without spin–orbit coupling. It leaves out each atom's field on itself, taking an atom to be all the points that lie nearest to it.", "In its projected form, r²SCAN sees the spin density only along the direction that is being tested, so a tilt of the spins away from that direction has no exchange field. Symmetry lets the spins cant when they lie along some of these directions. The projected form leaves out the energy of that canting, which can exceed the whole anisotropy, and reverse its sign. Second variation in the multicollinear form, which includes canting but can also give an ion a false anisotropy, above all one of spin ½, would make the whole energy along [210] less that along c −0.72 meV per magnetic atom, in place of −0.52.", "The finest k-mesh has 600 points, with a smearing of 0.05 eV. The directions are compared by their free energies at that smearing. The PAW data and the cutoff, of 528 eV, are the defaults of the DFT code.", "The remaining notes are on the crystal's structure and ground state.", "The crystal's relaxation moved far from the starting structure.", "The crystal's relaxation began in space group Amm2 with 6 atoms in the primitive cell, and ended within 0.03 Å of the higher symmetry of space group P-6m2.", "Calculated moments can open a gap as narrow as this crystal's in one that is really a metal, as r²SCAN's do in TaSe₂, though a real gap may also be wider."]}, "run_times": {"this_property": ["r²SCAN single point (24 atoms, 75 k-points, spin-polarised): 1.9 min on 8 vCPUs (Intel Xeon).", "NumPy and SciPy, dipolar sum over the spin density: 21 s on 8 vCPUs (Intel Xeon).", "r²SCAN single point with force-theorem magnetic anisotropy, continued from the converged state, 2 runs (24 atoms, 75 k-points, 600-point k-mesh for the non-self-consistent bands, spin-polarised): 14 to 16 min each on 8 vCPUs (Intel Xeon).", "Together these used 4.3 vCPU-hours."]}}